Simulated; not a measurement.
{"formula": "BaSrZrSnO6", "space_group": "F-43m", "property": "refractive index and optical absorption", "method": {"name": "r²SCAN by independent particles, moved to HSE06's gap, without excitons, local fields, phonons or spin–orbit coupling", "program": "dft", "known_error": "In our tests on 54 crystals with direct gaps over 1.2 eV, it missed the refractive index measured below the gap by 3% on average, while Abbe numbers were about a quarter too high, and absorption near the edge was often only half the measured."}, "notes": ["The onsets share the error of HSE06's gap. In our tests on 19 crystals other than halides to which it gave over 6 eV, HSE06 missed the measured gap, mostly an edge of absorption, by 0.65 eV on average, and was usually too narrow.", "The remaining notes are on the crystal's structure and ground state.", "The gap in r²SCAN is typically 20 to 30% too narrow, by our tests."], "structure": {"cell": {"a": 8.27}, "sites": [["Ba", "4a", 0, 0, 0], ["Sr", "4b", 0.5, 0.5, 0.5], ["Zr", "4c", 0.25, 0.25, 0.25], ["Sn", "4d", 0.75, 0.75, 0.75], ["O", "24g", 0.5016, 0.25, 0.25]], "relaxed_in": "r²SCAN", "starting_structure": "a calculated one from the Materials Project"}, "values": {"refractive_index_at_long_wavelengths": 1.96, "electronic_permittivity": 3.86, "refractive_index_at_589_nm": 2.0, "abbe_number": 42, "onset_of_direct_absorption_at_1_per_μm_eV": 6.26, "onset_above_band_gap_eV": 0.24, "onset_of_direct_absorption_at_10_per_μm_eV": 6.63, "direct_absorption_at_589_nm_per_μm": 0, "efficiency_of_an_ideal_solar_cell_0.5_μm_thick_by_direct_absorption_percent": 0.0}, "ground_state": {"method": "r²SCAN", "program": "dft", "energy_above_hull_meV_per_atom": 20, "magnetic_order": "none"}, "notes_on_the_results": {"notes": ["Every transition is moved up by 0.92 eV, which makes the least direct gap 6.02 eV, as in HSE06. That is also its band gap.", "The transition across r²SCAN's least direct gap, at X, is forbidden or nearly so: its Kane energy 2|p|²/m is under 0.01 eV. The first transition at that point whose mean Kane energy is 1 eV or more lies 0.85 eV higher.", "Up to 13 eV, the mean ε₂, smoothed, has peaks of 8.0 at 7.3 eV and 4.9 at 11.1 eV."]}, "run_times": {"this_property": ["HSE06 single point (10 atoms, 4×4×4 k-mesh): 9 s on 16 vCPUs (AMD EPYC).", "r²SCAN single point with independent-particle optics, 2 runs (10 atoms, 5×5×5 k-mesh): 8 s (1 k-point for the optics, 35 empty bands) and 60 s (46 empty bands) on 4 vCPUs (AMD EPYC).", "Together these used 6.9 vCPU-minutes."]}}